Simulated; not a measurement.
{"material": "amorphous SiO₂/largely crystalline HfO₂ with an oxide layer of 50% In and 50% La, at 10.9×10¹⁴ cations/cm²", "family": "thinner and thicker dipole layers between amorphous silica and largely crystalline hafnia", "design": {"dopant": "In", "codopant": "La", "share": 50, "cations": 12}, "added_cations_1e14_per_cm2": {"In": 5.44, "La": 5.44}, "method": "Learned potentials made this structure. NEP89 quenched the two films, and PET-MAD relaxed them, and then, with every mass set to 25 u, melted the middle of the stack at 5000 K, held it at 3200 K for 4.5 ps, cooled it to 1400 K in 9 ps and then to 100 K, and relaxed it. r²SCAN at 500 eV (PAW, Γ point, dipole correction) then relaxed it for up to 12 steps, towards 0.12 eV/Å. Atoms tagged 0 stayed where the potentials put them, and those tagged 2 moved as one body. The undoped stacks' and crystalline oxides' values were calculated beforehand in the DFT code, with the same PAW files. A threshold shift is the vacuum step of a blank, which is the same stack with a layer of HfO₂, less this stack's. The blank's layer has as many cations as this one. What HSE06 adds to the blank is taken from a blank with eight. No cell was tested for whether bonds still join the silica to the hafnia.", "check_against_measurements": "At this dose the method failed its check. With La, Al and Y, mean shifts from the blank were 0.37 V off, where predicting no shift gives 0.29, though the three came out in the measured order. From the stack with no layer, which wasn't the check's zero, they were 0.20 V off. The measured values were interpolated or scaled from other doses, and the other elements and quantities are unchecked at this one. No measured shift was compared for In. Measured with La alone, in other stacks: −55 mV for each 10¹⁴/cm² (Suarez-Segovia et al., IEEE Electron Device Letters), and −0.35 V from a cap of unknown dose (Sato et al., VLSI Symposium 2008).", "limits": "There is no silicon channel, gate metal or fixed charge, and the layer was put at the interface by hand. The potentials have no explicit long-range electrostatics. PET-MAD's energies favour large dipoles more than r²SCAN's do, so it probably exaggerates differences between layers. The slab's free faces can set its gap. The melt's height is fixed by an assumed volume for each oxide, which the added thickness mostly repeats.", "note": "This is one small glass. Its step scatters from glass to glass by 0.6 to 1.2 V, depending on the layer, so only the mean of many is a prediction. A state's shares are as the DFT code divides it among the atoms, and another division would give other shares.", "zero_of_the_shifts": "The blank only adds HfO₂ to HfO₂, which should shift nothing, yet its vacuum step lies 0.41 ± 0.05 V from that of the stack with no layer, for an unknown cause. So the zero of these shifts is unsure by about that much, and those from the blank were mostly more negative than the measured ones.", "threshold_shift_of_all_cells_V": {"mean": -0.712, "standard_error": 0.066, "cells": 126, "mean_from_the_stack_with_no_layer": -0.309}, "r2SCAN": {"vacuum_step_hafnia_less_silica_eV": -0.324, "slab_gap_eV": 3.501, "highest_filled_state_shares": {"O": 0.95, "Si": 0.01, "Hf": 0.01, "La": 0.02, "In": 0.01}, "lowest_empty_state_shares": {"O": 0.59, "Si": 0.02, "Hf": 0.04, "La": 0.04, "In": 0.32}, "threshold_shift_V": -1.47, "largest_force_left_eV_per_angstrom": 0.105, "dopants": {"In": {"effective_coordination_number": 4.24, "oxygen_bond_angstrom": 2.091, "share_of_its_oxygens_on_Si": 0.32, "share_of_its_oxygens_on_Hf": 0.42}, "La": {"effective_coordination_number": 5.23, "oxygen_bond_angstrom": 2.419, "share_of_its_oxygens_on_Si": 0.65, "share_of_its_oxygens_on_Hf": 0.15}}, "Si_O_Si_bridges": 39, "oxygens_on_one_Si": 18, "O_O_bonds": 0}, "structure_from_the_learned_potentials": {"cell_angstrom": [10.5, 10.5, 31.0], "elements": "O O O O O O O O O O Si O O Si O Si O Si Si Si O O Si O Si Si O O O O O O O O O Si Si Si Si O O O O Si Si Si Si O O O O O O Si O Si Si Si O Si Si O O O Si O O O O O O O O O Hf O O Hf O O O O Hf Hf O Hf Hf O O O O O O O Hf Hf Hf O O O Hf O O O O Hf O O O O O Hf Hf O O O O Hf O O O Hf Hf O O Hf Hf O O O Hf O Hf O O Hf Hf O Hf O Hf O O O O La O O O O La In O O O O In In O La La O In O O In In La O O O O La O", "tags": "111111010110011001101100110001111110100000001100101011010100010101000000212212122222111121121111122112211112221212222211212122112222211111212211111111111111111111111111111111", "positions_angstrom": [[9.462, 4.784, 15.725], [4.075, 6.15, 13.367], [9.739, 10.148, 11.131], [3.813, 0.022, 12.751], [10.17, 4.974, 11.182], [0.278, 4.101, 13.61], [4.453, 9.65, 6.954], [6.077, 6.218, 18.328], [8.537, 1.467, 6.505], [8.525, 6.941, 10.915], [3.092, 6.127, 12.043], [7.376, 3.233, 5.192], [0.946, 4.693, 7.194], [0.747, 4.105, 12.088], [5.65, 0.354, 10.87], [6.876, 3.673, 9.116], [5.668, 2.308, 6.717], [4.528, 1.165, 11.927], [1.878, 1.99, 10.415], [7.638, 4.477, 6.233], [7.656, 4.564, 10.218], [7.013, 2.108, 9.612], [7.037, 1.801, 5.978], [3.736, 7.984, 9.013], [9.82, 3.485, 14.816], [10.478, 10.335, 9.722], [4.227, 7.091, 6.606], [0.634, 2.072, 6.786], [2.06, 8.692, 7.087], [7.962, 7.478, 20.138], [4.098, 6.091, 10.744], [2.224, 4.748, 11.975], [2.366, 1.376, 18.268], [1.466, 0.461, 10.016], [7.88, 2.393, 19.933], [10.15, 5.696, 7.218], [7.177, 7.529, 11.716], [1.544, 3.213, 7.523], [5.978, 0.838, 9.364], [6.539, 0.26, 5.6], [0.088, 8.867, 8.92], [5.784, 6.479, 8.583], [7.687, 3.846, 7.731], [4.573, 2.698, 7.843], [5.607, 6.296, 13.958], [4.884, 7.116, 9.787], [0.469, 8.68, 7.338], [9.09, 5.178, 6.093], [5.984, 7.922, 10.682], [5.279, 3.87, 8.758], [7.762, 8.781, 12.551], [10.352, 9.984, 6.562], [0.823, 2.578, 11.527], [0.395, 8.486, 15.496], [9.738, 0.863, 8.692], [8.236, 3.576, 18.791], [5.798, 6.813, 6.976], [8.986, 5.524, 10.224], [4.536, 1.378, 8.799], [9.944, 0.983, 7.092], [3.575, 8.362, 7.424], [6.663, 6.337, 12.689], [6.461, 5.6, 6.146], [3.375, 2.001, 11.053], [6.073, 9.755, 6.817], [5.604, 2.093, 12.735], [9.519, 5.755, 8.711], [6.605, 8.215, 6.665], [3.15, 3.108, 7.182], [6.627, 10.364, 8.233], [1.504, 2.949, 9.111], [10.481, 7.232, 6.821], [4.5, 1.334, 23.99], [1.008, 5.136, 20.178], [0.998, 8.055, 25.38], [0.995, 9.309, 23.797], [7.406, 0.41, 14.433], [6.247, 5.471, 24.28], [0.932, 2.343, 20.241], [1.0, 6.584, 23.992], [6.246, 4.096, 25.75], [7.994, 9.311, 23.797], [9.747, 5.472, 24.28], [4.5, 2.804, 25.382], [2.843, 6.064, 18.283], [0.928, 3.777, 21.689], [9.79, 1.132, 20.424], [6.235, 7.925, 21.911], [7.997, 6.586, 23.99], [7.607, 8.574, 16.79], [2.72, 2.656, 21.916], [1.001, 4.058, 23.8], [1.186, 7.696, 19.823], [6.2, 10.436, 22.108], [2.782, 6.363, 20.449], [1.038, 9.043, 21.657], [2.667, 1.21, 20.41], [2.749, 1.656, 25.807], [2.747, 4.097, 25.758], [4.444, 2.337, 20.081], [7.95, 3.763, 21.742], [9.743, 1.657, 25.807], [2.749, 6.907, 25.808], [6.303, 5.194, 22.063], [9.508, 8.041, 14.704], [6.185, 6.472, 20.376], [9.845, 7.901, 21.708], [6.247, 9.347, 25.755], [7.998, 1.339, 23.981], [4.498, 6.586, 23.988], [2.714, 10.442, 22.135], [9.745, 0.221, 24.281], [4.469, 3.695, 21.699], [6.246, 6.905, 25.807], [9.747, 6.907, 25.806], [4.504, 9.31, 23.795], [4.495, 4.059, 23.799], [2.747, 0.221, 24.28], [2.694, 7.875, 21.908], [0.975, 10.366, 20.169], [0.997, 1.334, 23.997], [4.459, 9.013, 21.685], [4.499, 8.055, 25.38], [9.629, 2.636, 21.888], [2.748, 9.348, 25.749], [7.998, 2.805, 25.376], [6.08, 1.103, 20.391], [6.241, 2.621, 21.873], [7.998, 4.063, 23.794], [6.252, 1.654, 25.804], [7.997, 8.056, 25.381], [9.746, 4.099, 25.751], [6.25, 0.219, 24.279], [2.769, 5.164, 22.129], [9.674, 5.192, 22.06], [9.783, 6.418, 20.241], [8.001, 8.936, 21.691], [6.151, 0.784, 18.296], [0.998, 2.807, 25.384], [8.056, 4.852, 19.941], [2.748, 5.469, 24.284], [9.742, 9.348, 25.752], [9.718, 10.419, 22.111], [3.321, 9.416, 17.024], [0.305, 9.578, 16.699], [0.766, 4.858, 17.373], [4.724, 0.766, 15.46], [5.702, 7.799, 14.627], [1.27, 9.082, 14.247], [9.479, 0.793, 18.384], [7.854, 1.109, 12.454], [4.21, 0.915, 17.442], [2.059, 7.349, 12.051], [4.468, 7.566, 20.183], [9.783, 3.475, 18.441], [4.483, 4.999, 20.153], [7.517, 8.925, 14.737], [7.849, 10.104, 18.033], [8.555, 2.753, 14.117], [3.707, 9.347, 14.648], [6.102, 2.621, 15.251], [7.905, 10.274, 20.177], [2.058, 8.116, 17.898], [4.406, 3.147, 16.889], [0.328, 2.592, 15.785], [4.647, 4.785, 17.992], [0.61, 1.093, 17.19], [7.806, 6.16, 16.78], [4.379, 10.344, 20.172], [6.054, 5.176, 15.015], [7.232, 3.767, 17.567], [9.713, 6.311, 18.233], [0.034, 8.272, 12.411], [1.141, 7.208, 16.2]]}, "structure_after_r2SCAN": {"cell_angstrom": [10.5, 10.5, 31.0], "elements": "O O O O O O O O O O Si O O Si O Si O Si Si Si O O Si O Si Si O O O O O O O O O Si Si Si Si O O O O Si Si Si Si O O O O O O Si O Si Si Si O Si Si O O O Si O O O O O O O O O Hf O O Hf O O O O Hf Hf O Hf Hf O O O O O O O Hf Hf Hf O O O Hf O O O O Hf O O O O O Hf Hf O O O O Hf O O O Hf Hf O O Hf Hf O O O Hf O Hf O O Hf Hf O Hf O Hf O O O O La O O O O La In O O O O In In O La La O In O O In In La O O O O La O", "tags": "111111010110011001101100110001111110100000001100101011010100010101000000212212122222111121121111122112211112221212222211212122112222211111212211111111111111111111111111111111", "positions_angstrom": [[8.944, 4.667, 15.487], [3.884, 6.233, 13.191], [9.661, 10.111, 11.098], [3.691, -0.274, 12.555], [10.107, 4.984, 11.168], [0.124, 4.068, 13.575], [4.453, 9.65, 6.954], [5.381, 5.918, 18.123], [8.537, 1.467, 6.505], [8.419, 6.938, 10.863], [2.937, 6.064, 11.861], [7.376, 3.233, 5.192], [0.946, 4.693, 7.194], [0.637, 4.055, 12.068], [5.604, 0.284, 10.822], [6.876, 3.673, 9.116], [5.668, 2.308, 6.717], [4.394, 0.966, 11.879], [1.812, 1.963, 10.411], [7.638, 4.477, 6.233], [7.622, 4.573, 10.21], [7.004, 2.105, 9.617], [7.037, 1.801, 5.978], [3.736, 7.984, 9.013], [9.485, 3.423, 14.605], [10.443, 10.321, 9.72], [4.227, 7.091, 6.606], [0.634, 2.072, 6.786], [2.06, 8.692, 7.087], [7.228, 7.184, 19.942], [3.991, 5.958, 10.605], [2.127, 4.658, 11.943], [1.733, 1.083, 18.083], [1.426, 0.437, 9.998], [7.187, 2.119, 19.709], [10.15, 5.696, 7.218], [7.05, 7.465, 11.676], [1.544, 3.213, 7.523], [5.978, 0.838, 9.364], [6.539, 0.26, 5.6], [0.088, 8.867, 8.92], [5.784, 6.479, 8.583], [7.687, 3.846, 7.731], [4.573, 2.698, 7.843], [5.414, 6.133, 13.784], [4.814, 7.049, 9.761], [0.469, 8.68, 7.338], [9.09, 5.178, 6.093], [5.844, 7.88, 10.687], [5.279, 3.87, 8.758], [7.562, 8.745, 12.495], [10.352, 9.984, 6.562], [0.716, 2.536, 11.488], [0.091, 8.307, 15.365], [9.738, 0.863, 8.692], [7.596, 3.289, 18.578], [5.798, 6.813, 6.976], [8.939, 5.527, 10.204], [4.536, 1.378, 8.799], [9.944, 0.983, 7.092], [3.575, 8.362, 7.424], [6.538, 6.217, 12.576], [6.461, 5.6, 6.146], [3.295, 1.917, 11.064], [6.073, 9.755, 6.817], [5.406, 1.866, 12.769], [9.519, 5.755, 8.711], [6.605, 8.215, 6.665], [3.15, 3.108, 7.182], [6.627, 10.364, 8.233], [1.504, 2.949, 9.111], [10.481, 7.232, 6.821], [3.752, 1.002, 23.771], [0.289, 4.862, 19.973], [0.25, 7.723, 25.161], [0.247, 8.977, 23.578], [7.242, 0.334, 14.564], [5.499, 5.138, 24.06], [0.228, 2.057, 20.023], [0.252, 6.251, 23.773], [5.498, 3.764, 25.531], [7.246, 8.979, 23.578], [8.999, 5.14, 24.06], [3.752, 2.471, 25.162], [2.204, 5.778, 18.111], [0.212, 3.471, 21.47], [9.088, 0.832, 20.222], [5.497, 7.619, 21.699], [7.249, 6.254, 23.77], [7.279, 8.315, 16.672], [2.001, 2.345, 21.71], [0.253, 3.725, 23.581], [0.549, 7.441, 19.604], [5.472, 10.118, 21.894], [2.062, 6.066, 20.265], [0.327, 8.737, 21.438], [1.959, 0.917, 20.204], [2.001, 1.324, 25.588], [1.999, 3.764, 25.539], [3.737, 2.057, 19.873], [7.234, 3.462, 21.52], [8.995, 1.325, 25.588], [2.002, 6.575, 25.588], [5.579, 4.884, 21.842], [9.256, 7.967, 14.474], [5.451, 6.186, 20.176], [9.134, 7.603, 21.477], [5.499, 9.015, 25.536], [7.25, 1.007, 23.762], [3.75, 6.253, 23.769], [1.988, 10.124, 21.915], [8.997, -0.111, 24.061], [3.752, 3.386, 21.491], [5.498, 6.572, 25.587], [9.0, 6.575, 25.586], [3.756, 8.978, 23.576], [3.747, 3.726, 23.58], [1.999, -0.111, 24.06], [1.977, 7.556, 21.731], [0.265, 10.079, 19.959], [0.249, 1.002, 23.778], [3.732, 8.716, 21.472], [3.751, 7.723, 25.16], [8.91, 2.33, 21.674], [2.0, 9.016, 25.529], [7.25, 2.473, 25.157], [5.369, 0.816, 20.199], [5.531, 2.312, 21.665], [7.25, 3.731, 23.575], [5.504, 1.322, 25.585], [7.249, 7.723, 25.162], [8.998, 3.766, 25.532], [5.502, -0.114, 24.06], [2.033, 4.84, 21.918], [8.932, 4.883, 21.848], [9.042, 6.119, 20.046], [7.274, 8.636, 21.475], [5.486, 0.57, 18.113], [0.25, 2.474, 25.165], [7.376, 4.562, 19.715], [2.001, 5.136, 24.065], [8.995, 9.016, 25.533], [8.985, 10.103, 21.897], [2.954, 9.104, 16.866], [-0.025, 9.439, 16.514], [0.151, 4.69, 17.237], [4.326, 0.496, 15.313], [5.594, 7.55, 14.594], [1.101, 8.795, 14.163], [8.815, 0.532, 18.175], [7.675, 0.93, 12.456], [3.57, 0.679, 17.23], [1.889, 7.257, 11.754], [3.733, 7.289, 19.959], [9.14, 3.199, 18.225], [3.773, 4.709, 19.963], [7.324, 8.817, 14.672], [7.148, 9.901, 17.842], [8.364, 2.681, 13.724], [3.496, 9.046, 14.499], [5.684, 2.374, 15.204], [7.195, 9.998, 19.976], [1.594, 7.939, 17.783], [3.799, 2.869, 16.671], [-0.125, 2.493, 15.641], [3.938, 4.496, 17.809], [-0.058, 0.965, 17.035], [7.155, 5.933, 16.61], [3.672, 10.058, 19.957], [5.675, 4.897, 14.758], [6.626, 3.479, 17.324], [9.026, 6.056, 18.058], [-0.105, 8.155, 12.279], [0.667, 6.99, 16.122]]}, "run_times": ["melt and quench of 2 cells with the learned potential PET-MAD, 64 runs (174 atoms): 2,218 to 4,965 s each on 4 vCPUs (AMD EPYC, Intel Xeon).", "r²SCAN relaxation, 128 runs (174 atoms): 149 to 1,180 s each on 16 vCPUs (AMD EPYC, Intel Xeon).", "HSE06 single point, 4 runs (174 atoms): 470 to 795 s each on 16 vCPUs (AMD EPYC, Intel Xeon)."]}